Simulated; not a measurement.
{"material": "amorphous Si₇₇H₁₂N₁₁ at 2.346 g/cm³", "nominal_atomic_percent": {"H": 12.0, "N": 11.0, "Si": 77.0}, "how_its_cells_were_made": "Learned potentials (NEPs) cooled 6 melts of about 109 atoms (starting temperature 2600 to 3100 K) at 5.7 to 26 K/ps, at the stated density. Of several coolings of each, the amorphous one of lowest energy was annealed by the learned potential PET-MAD. The amorphous ones were 4 from NEP89 and 2 from the NEP fitted to PBEsol. VASP, in r²SCAN+rVV10 without spin, then relaxed each glass's atoms at 0 K. Springs hindered gas molecules from forming while it was hot. The density is an input. So fast a quench leaves far more dangling bonds than a real film has, and the composition may really crystallise or unmix.", "cells": 6, "density": {"method": "It's an input.", "g_per_cm3": 2.35}, "pressure": {"method": "The static pressure at that density, in r²SCAN+rVV10 by our DFT code.", "known_error": "It was within 1.5 GPa of VASP's in 19 films. It depends on the quench, and isn't a prediction of a deposited film's stress.", "gpa": 1.2}, "thermal_conductivity": {"method": "Calculated by the harmonic theory of Allen and Feldman, in r²SCAN+rVV10 without spin, by our plane-wave PAW DFT code. That relaxed each cell's atoms again at its volume, to 0.003 eV/Å, and found its force constants by perturbation theory, at 500 eV and the k-point (¼, ¼, ¼). They were interpolated to 4×4×4 wavevectors, with the long-ranged forces of the Born charges. Those forces are left out in cells 2, 3, 4, 5 and 6, where the filled and empty levels at that k-point, which may be a defect's, lie within 0.5 eV, and the levels there are smeared by 0.05 eV. A mode's diffusivity sums its couplings to the others by the heat flux, and we gave that sum's delta function a Gaussian's standard deviation of 1.1 to 1.2 meV, which is four spacings of the lower half of the modes. The modes have Bose–Einstein statistics, and the structure is frozen at every temperature. Anharmonicity, the long free paths of sound waves, any electrons' heat and a film's interfaces are left out.", "known_error": "It failed its check, and can read far too low. For 17 films of silicon nitride, silicon and carbon at room temperature, it gave a median 0.7 of the measured value, and 0.4 to 1.0 for eight in ten. It told them apart no better than one constant does. Hydrogenated silicon came out at a third of the measured value, and a bulk diamond-like carbon at under a tenth. Three carbon films read 0.8 to 1.5 at room temperature, and 0.4 to 0.9 at 100 K.", "numerical_tests": "In tests on ten networks' cells, more k-points moved the value at 300 K by 1% or less, and the Born charges' forces by up to 3%. Twice the atoms raised silicon's by 11%. VASP's force constants, with our own sum, agreed within about 1% in one cell.", "cautions": ["Some of these results are doubtful; see the notes after them."], "at_300_k_w_per_m_k": 0.695, "its_standard_error_over_the_cells": 0.01, "by_cell_at_300_k_w_per_m_k": {"1": 0.729, "2": 0.726, "3": 0.629, "4": 0.701, "5": 0.693, "6": 0.692}, "thermal_diffusivity_at_300_k_mm2_per_s": 0.391, "by_temperature_w_per_m_k": {"100 K": 0.407, "150 K": 0.54, "200 K": 0.618, "250 K": 0.665, "300 K": 0.695, "400 K": 0.728, "500 K": 0.746, "600 K": 0.755}, "notes_on_the_results": {"cautions": ["In cells 1, 2, 4, 5 and 6, halving or doubling the Gaussian changes the value at 100 K by 13 to 16%."]}}, "minimum_thermal_conductivity": {"method": "Cahill and Pohl's formula, for comparison, with the speeds of sound from Voigt's averages of VASP's r²SCAN+rVV10 elastic constants. For those a learned potential proposed how the ions follow a strain.", "known_error": "For 17 films, the value at 300 K was a median 0.75 of the measured one, and 0.55 to 1.5 for eight in ten. It told them apart no better than one constant does.", "longitudinal_and_transverse_speeds_km_per_s": [7.73, 4.39], "at_300_k_w_per_m_k": 1.1, "at_high_temperature_w_per_m_k": 1.4}, "thermodynamics": {"method": "Our harmonic sums over the same r²SCAN+rVV10 modes of our DFT code, at constant volume.", "known_error": "They weren't checked against measurements. They leave out anharmonicity, expansion, the glass transition and the configurational entropy.", "heat_capacity_j_per_g_k": {"100 K": 0.285, "150 K": 0.454, "200 K": 0.587, "250 K": 0.686, "300 K": 0.758, "400 K": 0.853, "500 K": 0.909, "600 K": 0.945}, "vibrational_entropy_at_300_k_j_per_k_and_mole_of_atoms": 17.1, "zero_point_energy_mev_per_atom": 86.0}, "vibrations": {"method": "Our sums over the same harmonic r²SCAN+rVV10 modes and Allen–Feldman diffusivities of our DFT code, with the cells pooled. A participation ratio is 1 where all atoms share a mode's energy equally.", "known_error": "They weren't checked against measurements. In four cells of various glasses, VASP's wavenumbers agreed within about 5 cm⁻¹ (root mean square). So small a cell describes the lowest band poorly, and overstates a localised mode's participation ratio.", "columns": ["per cent of the modes", "their mean diffusivity in mm²/s", "per cent of the conductivity at 300 K", "their mean participation ratio at Γ", "per cent of the infrared intensity at Γ, by the Born charges of cell 1"], "by_wavenumber_per_cm": {"0 to 200": [24.9, 0.677, 59.0, 0.45, 1.9], "200 to 400": [26.8, 0.397, 32.7, 0.42, 4.5], "400 to 600": [30.1, 0.109, 8.1, 0.26, 11.2], "600 to 800": [7.1, 0.018, 0.2, 0.05, 29.8], "800 to 1000": [6.3, 0.017, 0.1, 0.05, 36.1], "1000 to 1200": [0.9, 0.005, 0.0, 0.03, 1.3], "1400 to 1600": [0.1, 0.0, 0.0, 0.02, 0.5], "1600 to 1800": [0.1, 0.0, 0.0, 0.01, 0.0], "1800 to 2000": [0.1, 0.0, 0.0, 0.01, 0.0], "2000 to 2200": [2.9, 0.002, 0.0, 0.01, 10.8], "2200 to 2400": [0.8, 0.001, 0.0, 0.01, 1.7], "3200 to 3400": [0.1, 0.0, 0.0, 0.01, 2.2], "3400 to 3600": [0.1, 0.0, 0.0, 0.01, 0.0]}}, "run_times": ["r²SCAN+rVV10 relaxation, perturbation theory with a field and Allen–Feldman sums in our DFT code (112 atoms): 1,823 s on 16 vCPUs (AMD EPYC).", "r²SCAN+rVV10 relaxation, perturbation theory and Allen–Feldman sums in our DFT code, 5 runs (106 to 112 atoms): 657 to 1,926 s each on 16 vCPUs (AMD EPYC)."]}